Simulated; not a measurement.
{"formula": "GaTe", "space_group": "P6_3/mmc", "property": "point defect", "of": {"defect": "I on Te's site"}, "method": {"name": "r²SCAN+rVV10 supercell at one k-point, searched from several starting structures in PBEsol, corrected for its size, and set against HSE06's band edges", "program": "VASP 6.6.1, with our DFT code for the band edges and the permittivity, and pydefect 0.10.1 for the correction", "known_error": "Twenty donors' levels were 0.15 eV from measured ones on average, but the seven deeper than 0.1 eV were 0.4 off and the worst 1.4; formation energies were 0.5 eV off for Schottky and Frenkel pairs, nearly all in halides, and a like calculation of neutral oxygen vacancies was 0.8 eV off."}, "notes": ["Charges from +1 to −1 were calculated, in a supercell of 56 atoms whose images lie 10.8 Å apart. There, at one mean-value k-point, away from Γ, VASP relaxed ten defect structures with PBEsol, and then, with r²SCAN+rVV10, the best at each charge that the defect held. A relaxation stops, often at its first step in the second functional, once it is predicted to gain under 4 meV more in the first or 8 meV in the second, and that gain is counted. One that runs out of steps may have up to 50 meV left. The size correction (after Kumagai and Oba) uses a static permittivity of 7.1 to 11.5 by axis.", "I₂ is taken as no richer than at 1000 K and 1 bar, and all else is at 0 K.", "Only the nearest neighbours are listed, so longer bonds may be left out.", "The remaining notes are on the crystal's structure and ground state.", "Without spin–orbit coupling, a narrow gap in r²SCAN+rVV10 of a compound of Sb, Te, Hg or Tl can be too wide as well as too narrow."], "values": {"host_band_gap_eV": 0.89, "stable_charges": [1, -1], "further_charges_may_be_stable": true, "transition_levels": [{"charges": "+1/-1", "above_valence_band_eV": 0.69, "below_conduction_band_eV": 0.21}], "formation_energy_with_fermi_level_at_valence_band_top_eV": {"+1": 0.74, "0": 1.52, "-1": 2.12}, "formation_energy_with_fermi_level_in_mid_gap_eV": 1.19, "growth_for_these_energies": {"favours_the_defect": "most", "chemical_potentials_from_elements_at_0_K_eV": {"I": -1.06, "Te": -0.82}, "in_equilibrium_with": ["elemental Ga", "I₂ gas at 1000 K and 1 bar"]}, "capture_of_a_carrier": {"charge_before": -1, "captures": "hole", "zero_phonon_line_eV": 0.59, "relaxation_energy_eV": 0.44, "mean_phonon_energy_meV": 12, "huang_rhys_factor": 35.1, "classical_barrier_to_nonradiative_capture_eV": 0.01, "emission_peak_if_radiative_eV": null, "emission_width_at_300_K_eV": null}}, "structure": {"cell": {"a": 4.068, "c": 16.986}, "sites": [["Ga", "4f", "1/3", "2/3", 0.1786], ["Te", "4f", "1/3", "2/3", 0.6044]], "relaxed_in": "r²SCAN+rVV10", "starting_structure": "a calculated one from the Materials Project"}, "ground_state": {"method": "r²SCAN+rVV10", "program": "our DFT code", "energy_above_hull_meV_per_atom": 0, "magnetic_order": "none"}, "notes_on_the_results": {"notes": ["Aligned by the mean electrostatic potential, HSE06's valence-band top lies 0.16 eV below r²SCAN+rVV10's, and its conduction-band bottom 0.25 eV above r²SCAN+rVV10's, whose gap is 0.48 eV with the supercell's settings. These values leave out spin–orbit coupling, which narrows the ground state's gap by 0.09 eV. Unless it is said below, a deep level stays put while those edges move, so its depth changes by that edge's shift.", "The level (+1/−1) takes more than one electron at once, but there the charge 0 lies 0.09 eV higher, so near that a negative U isn't shown.", "At a charge of +1, it has 3 Ga at 2.83 Å, where Te had 3 Ga at 2.66 Å. At a charge of −1, it has 2 Ga at 2.73 Å, where Te had 3 Ga at 2.66 Å, and one Ga atom has moved 1.7 Å away from the defect's site.", "At a charge of −1 the defect can capture a hole from the valence-band top, which frees 0.59 eV. The atoms then move, by 5.8 amu^½ Å in mass-weighted distance, and give 0.44 eV to phonons, so the emission peaks at 0.16 eV. Of that relaxation, 0.03 eV is the correction for the cell's size, mostly for the ions' polarisation beyond it. The motion and its forces are only those within the cell. By the forces that set off that motion, the phonons' mean energy is 12 meV, and so the Huang–Rhys factor is 35. That makes the band 0.17 eV wide at half its height in the cold, and 0.36 eV at 300 K. The two states' parabolas cross 0.01 eV up, which is the classical barrier to capture without light. Any error in HSE06's gap passes into these energies. This capture is at the level (0/−1), 0.59 eV above the valence-band top and 0.30 eV below the conduction-band bottom. That isn't among the levels above, since the state at a charge of 0 misses being stable by 0.09 eV where it comes nearest. In that state, with one unpaired electron and 33% of the atoms' spin on one Ga, it has 2 Ga at 2.74 Å, where Te had 3 Ga at 2.66 Å, and one Ga atom has moved 1.2 Å away from the defect's site. Stiff modes rule the phonons' mean energy, so the Huang–Rhys factor is a lower bound. By these energies so much of what the capture frees goes to phonons that it would hardly give light, so its peak and width are only for information. In our tests in GaN, this method's emission peaks were 0.15 to 0.9 eV too low."]}, "run_times": {"this_property": ["Our DFT code, r²SCAN single point, 2 runs (8 atoms): 8 s (72 k-points) and 10 s (243 k-points) on 4 vCPUs (AMD EPYC).", "Our DFT code, r²SCAN single point with band energies, 4 runs (8 atoms): from 7 s (98 k-points, bands at 4 k-points) to 18 s (128 k-points, bands at 79 k-points) on 4 vCPUs (AMD EPYC), summing to 44 s.", "Our DFT code, HSE06 single point with band energies (8 atoms, 98 k-points, bands at 1 k-point): 41 s on 16 vCPUs (AMD EPYC).", "Our DFT code, r²SCAN DFPT Γ-point phonons, permittivity and Born charges with their ground state (8 atoms, 128 k-points, 432-point k-mesh for the density and further k-points of its own for the field's response): 47 s on 16 vCPUs (AMD EPYC).", "pydefect, finite-size charge corrections, 10 runs: 2 to 3 s each on 4 vCPUs (Intel Xeon), summing to 22 s.", "Its runs, timed or not, include those on the perfect crystal, and any on an element, but not those behind its hull of competing phases."]}}